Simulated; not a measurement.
{"formula": "KEuGeS4", "space_group": "P2_1", "property": "the optical frequencies, with the atoms that move in each", "method": {"name": "lattice dynamics at Γ, starting from the crystal as relaxed in r²SCAN0", "program": "our DFT code", "run_in": "r²SCAN0", "as_run": ["Our DFT code calculated the vibrations at Γ from displacements in r²SCAN0, for the relaxed crystal, in its magnetic order. The force constants come from a coarser k-mesh than usual, on which soft polar vibrations come out too soft."], "in_general": "The harmonic frequencies at the zone centre of the primitive cell are calculated in the ground state's own method and magnetic order, for a metal or an insulator. They leave out the longitudinal shift, anharmonicity and the rest of the zone, so they can't show that a crystal is stable. Against 15 or more crystals' measurements, r²SCAN's and HSE06's highest frequency was typically 2 or 3% off, more if soft. Our DFT code gives the force constants, or VASP the forces on displaced atoms, from which our own scripts take them. The scripts impose the crystal's symmetry and the acoustic sum rule, and find the modes."}, "notes": ["Our DFT code calculated the vibrations at Γ from displacements in r²SCAN0, for the relaxed crystal, in its magnetic order. The force constants come from a coarser k-mesh than usual, on which soft polar vibrations come out too soft."], "structure": {"cell": {"a": 6.584, "b": 6.717, "c": 8.615, "beta": 107.17}, "sites": [["K", "2a", 0.2345, 0, 0.4361], ["Eu", "2a", 0.2682, 0.9772, 0.9459], ["Ge", "2a", 0.2758, 0.5182, 0.1768], ["S", "2a", 0.0711, 0.5783, 0.9286], ["S", "2a", 0.0763, 0.5229, 0.3375], ["S", "2a", 0.4794, 0.2525, 0.7776], ["S", "2a", 0.4737, 0.2491, 0.2032]], "relaxed_in": "r²SCAN0", "starting_structure": "a measured one from the Crystallography Open Database"}, "values": {"lowest_optical_vibration_at_Γ_in_cm⁻¹": 63, "highest_vibration_at_Γ_without_the_longitudinal_shift_in_cm⁻¹": 435}, "notes_on_the_results": {"notes": ["Optical vibrations at Γ in cm⁻¹, each with the element that has the largest share of its kinetic energy: 63 (86% K), 68 (89% K), 73 (55% K), 76 (67% K), 81 (55% Eu), 82 (47% Eu), 82 (39% Eu), 96 (51% S), 102 (40% S), 104 (38% K), 118 (46% K), 121 (52% S), 122 (71% K), 125 (54% S), 129 (36% S), 140 (57% S), 144 (47% Eu), 150 (96% S), 152 (57% S), 168 (85% S), 180 (97% S), 191 (86% S), 200 (89% S), 207 (92% S), 212 (86% S), 233 (94% S), 239 (82% S), 246 (86% S), 249 (84% S), 260 (90% S), 273 (92% S), 390 (91% S), 394 (80% S), 396 (77% S), 398 (87% S), 415 (68% S), 420 (66% S), 433 (66% S), 435 (64% S).", "Each element's frequency in cm⁻¹, if one of its atoms moved in every primitive cell, all in step, with the other atoms held, as a root mean square over sites and directions: K 92, Eu 115, Ge 265 and S 261. The root mean square of all the frequencies at Γ, with the three acoustic ones as zero, is 228 cm⁻¹."]}, "run_times": {"this_calculation": ["Our DFT code, r²SCAN0 finite-difference Γ-point phonons with their ground state (14 atoms, 12 k-points, spin-polarised): 1.7 h on 32 vCPUs (AMD EPYC)."]}}